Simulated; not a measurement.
{"material": "amorphous Si₇₃H₂₇ at 2.288 g/cm³", "family": "covalent amorphous films", "design": {"base": "Si", "second": "H", "second_percent": 27, "third": null, "third_percent": 0, "fourth": null, "fourth_percent": 0, "packing": 104}, "nominal_atomic_percent": {"H": 27.0, "Si": 73.0}, "method": "One cell of this glass, which learned potentials quenched from the melt and DFT then relaxed. One cell's values scatter about the glass's. Springs hindered gas molecules from forming while it was hot, and where there is Si they also hinder any O from bonding to C or H. The density is an input. So fast a quench leaves far more dangling bonds than a real film has, and the composition may really crystallise or unmix. VASP then calculated the cells in r²SCAN+rVV10 at one k-point, without spin. A cell counts as relaxed if no force is over 0.15 eV/Å. A learned potential proposes how the ions follow a strain or a field, and directions in which it slides are pinned. That can leave one cell's modulus a fifth too high. The moduli are Voigt's averages, an upper bound. Neighbours are counted within 0.4 Å of the sum of their covalent radii but not across four-membered rings, and their means are over the atoms other than hydrogen. The mean bond length averages each kind of bond's median, and leaves out bonds to hydrogen. The formation energy is from the elements' crystals and molecules, whose runs had their own cutoff and k-meshes, with no correction. The electrons' responses are plain r²SCAN's. The spectrum is of independent electrons on a finer mesh, with the empty bands raised by HSE06's shift. The index is at 633 nm, from ε∞ in a finite field, with that spectrum's dispersion. A defect's absorption can pull a cell's index below √ε∞.", "check_against_measurements": {"summary": "Against measurements on deposited films, at their measured densities, this method's mean error, and its root-mean-square error in a change, were: Young's modulus 15% high and 31% (9 cases, and 4 with no value); index 31% high and 76% (10 cases, and 7 with no value); dielectric constant κ 4% low and 23% (13 cases, and 1 with no value). Over amorphous materials of all sorts, they were 1% high and 2% for 50 bond lengths, and 1% high and 13% for 53 coordination numbers. The index did no better than predicting no change. No formation energy or thermal conductivity was compared.", "properties": {"Young's modulus": {"bar": "missed, with an error in a change of 31%, against a bar of 22% and 143% for predicting no change", "least_change_taken_as_resolved": "37%"}, "dielectric constant κ": {"bar": "missed, with an error in a change of 23%, against a bar of 15% and 40% for predicting no change", "least_change_taken_as_resolved": "27%"}, "mean bond length": {"bar": "missed, with an error in a change of 2.7% among films, against a bar of 2% and 22% for predicting no change", "least_change_taken_as_resolved": "4%"}, "mean coordination number": {"bar": "missed, with an error in a change of 13% (15% among films), against a bar of 10% and 69% for predicting no change", "least_change_taken_as_resolved": "17%"}}, "failed": {"refractive index": "an error in a change of 76%, against a bar of 3.5% and 18% for predicting no change"}}, "atoms_in_the_cell": {"H": 34, "Si": 92}, "density_g_per_cm3": 2.288, "youngs_modulus_gpa": 101.139, "mean_coordination": 4.011, "mean_bond_length_angstrom": 2.318, "formation_energy_ev_per_atom": 0.247, "pressure_gpa": 5.617, "bulk_modulus_gpa": 73.63, "shear_modulus_gpa": 39.785, "hse06_gap_between_levels_at_gamma_ev": 0.655, "failures": ["It gave no response to a field. Its ε∞ was very uneven or far too large, as a level in the gap can make it, and is left out."], "structure_from_the_learned_potential": {"cubic_cell_side_angstrom": 12.386, "positions_angstrom": {"H": [[11.876, 3.764, 6.184], [8.781, 5.82, 11.042], [10.192, 11.195, 10.001], [3.016, 1.597, 4.862], [4.299, 0.59, 3.254], [1.475, 3.148, 12.079], [3.007, 2.617, 7.442], [1.621, 4.145, 10.464], [0.537, 10.085, 5.519], [5.426, 11.517, 6.538], [12.064, 11.353, 11.491], [3.411, 2.173, 12.259], [3.777, 10.656, 1.547], [1.136, 1.99, 2.733], [1.676, 12.218, 5.991], [1.482, 9.983, 1.728], [0.044, 0.353, 4.879], [4.716, 1.247, 7.052], [8.215, 3.811, 9.986], [10.456, 7.252, 7.473], [4.476, 4.888, 7.542], [3.687, 11.731, 4.943], [2.308, 1.885, 10.372], [3.879, 3.612, 5.755], [11.611, 1.403, 1.32], [4.975, 4.998, 0.595], [3.79, 3.222, 1.579], [2.139, 12.27, 2.152], [12.203, 2.39, 10.901], [0.489, 10.21, 9.526], [1.017, 0.765, 12.01], [6.725, 0.682, 5.359], [0.091, 12.265, 2.579], [4.137, 1.964, 9.099]], "Si": [[0.709, 3.414, 2.649], [7.293, 10.763, 11.968], [10.392, 2.613, 8.556], [5.933, 5.552, 4.992], [10.873, 6.221, 2.889], [1.966, 6.177, 0.414], [8.226, 10.842, 4.757], [4.159, 3.874, 2.859], [11.926, 9.683, 4.488], [7.678, 5.481, 2.119], [10.812, 12.027, 11.062], [6.786, 2.943, 7.631], [9.54, 3.779, 4.922], [9.272, 11.629, 0.35], [6.862, 8.503, 11.985], [11.811, 9.621, 8.627], [0.233, 6.597, 5.839], [6.579, 8.202, 9.767], [0.971, 6.868, 9.385], [2.206, 4.834, 3.588], [7.608, 4.939, 10.779], [1.276, 7.979, 11.463], [8.598, 1.46, 7.646], [2.103, 11.61, 7.277], [7.37, 3.421, 0.136], [0.163, 7.576, 3.743], [4.415, 1.082, 0.006], [5.204, 0.928, 2.125], [10.922, 3.89, 3.127], [3.533, 11.621, 11.251], [7.016, 12.121, 10.168], [6.319, 1.749, 11.195], [4.382, 4.988, 9.922], [9.46, 0.128, 3.857], [4.955, 11.4, 9.427], [1.746, 0.563, 10.736], [6.99, 10.01, 3.033], [7.735, 5.129, 7.597], [0.751, 8.145, 7.451], [8.352, 7.204, 0.71], [8.808, 6.782, 3.774], [10.43, 2.276, 1.574], [4.153, 2.552, 4.759], [4.217, 8.113, 7.305], [7.292, 3.721, 4.301], [8.564, 0.921, 1.927], [10.45, 10.038, 1.501], [5.168, 9.124, 4.091], [3.243, 9.28, 11.351], [11.004, 4.976, 6.262], [5.27, 2.855, 9.461], [2.529, 10.853, 2.322], [2.476, 9.411, 6.499], [9.262, 8.069, 7.142], [9.982, 4.886, 8.307], [2.076, 6.915, 2.616], [11.146, 4.928, 11.806], [9.976, 9.71, 5.726], [11.664, 0.697, 6.111], [8.752, 8.684, 2.453], [2.028, 5.126, 5.833], [6.319, 6.02, 9.221], [7.712, 6.832, 5.885], [3.271, 10.376, 4.477], [11.52, 8.703, 12.237], [11.393, 11.404, 3.094], [0.102, 1.994, 7.777], [9.643, 3.212, 12.084], [10.604, 6.755, 0.662], [10.824, 1.9, 10.65], [1.816, 3.5, 7.468], [0.533, 12.382, 8.861], [4.286, 12.278, 7.46], [4.125, 5.887, 6.5], [9.646, 1.601, 5.588], [11.144, 6.193, 9.826], [0.741, 4.203, 0.426], [6.946, 10.797, 6.637], [2.163, 4.882, 9.298], [8.422, 11.543, 8.333], [10.43, 8.453, 10.162], [8.518, 9.166, 9.031], [4.519, 9.098, 9.37], [4.719, 8.078, 0.304], [4.174, 5.875, 12.078], [6.244, 2.078, 5.545], [5.485, 5.782, 2.769], [6.717, 11.71, 1.574], [10.715, 11.263, 7.376], [4.251, 7.7, 2.54], [6.149, 8.64, 6.165], [6.869, 2.595, 2.272]]}}, "structure_relaxed_by_dft": {"cubic_cell_side_angstrom": 12.386, "positions_angstrom": {"H": [[11.947, 3.741, 6.176], [8.813, 5.851, 10.926], [10.282, 11.101, 10.146], [3.002, 1.612, 4.831], [4.301, 0.477, 3.294], [1.496, 3.131, 12.085], [3.047, 2.665, 7.478], [1.679, 4.126, 10.496], [0.554, 10.122, 5.523], [5.29, 11.457, 6.503], [11.964, 11.55, 11.792], [3.416, 2.169, 12.255], [3.72, 10.578, 1.49], [1.181, 1.999, 2.729], [1.671, 12.222, 5.97], [1.395, 9.961, 1.722], [0.094, 0.497, 4.811], [4.654, 1.259, 7.004], [8.183, 3.761, 9.956], [10.495, 7.216, 7.436], [4.481, 4.849, 7.549], [3.635, 11.721, 4.898], [2.294, 1.87, 10.335], [3.907, 3.636, 5.717], [11.628, 1.43, 1.264], [4.951, 5.001, 0.606], [3.725, 3.214, 1.533], [2.139, 12.244, 2.126], [12.115, 2.316, 11.023], [0.541, 10.165, 9.563], [1.027, 0.765, 12.04], [6.682, 0.659, 5.4], [0.092, 12.292, 2.575], [4.113, 1.959, 9.116]], "Si": [[0.736, 3.424, 2.663], [7.179, 10.748, 11.952], [10.408, 2.592, 8.563], [5.902, 5.554, 4.961], [10.869, 6.238, 2.854], [1.95, 6.194, 0.405], [8.186, 10.875, 4.818], [4.137, 3.857, 2.808], [11.924, 9.707, 4.506], [7.625, 5.466, 1.974], [10.691, 12.057, 11.206], [6.765, 2.944, 7.645], [9.563, 3.8, 4.888], [9.126, 11.572, 0.46], [6.873, 8.485, 11.959], [11.863, 9.605, 8.641], [0.221, 6.582, 5.83], [6.604, 8.23, 9.726], [0.995, 6.863, 9.388], [2.228, 4.862, 3.588], [7.654, 4.917, 10.771], [1.276, 8.009, 11.456], [8.592, 1.484, 7.616], [2.099, 11.594, 7.25], [7.37, 3.561, 0.264], [0.147, 7.593, 3.746], [4.421, 1.073, 0.003], [5.16, 0.892, 2.154], [10.949, 3.902, 3.096], [3.539, 11.633, 11.235], [7.057, 12.16, 10.177], [6.366, 1.797, 11.246], [4.412, 4.984, 9.925], [9.469, 0.116, 3.897], [4.98, 11.468, 9.429], [1.719, 0.552, 10.741], [7.024, 9.99, 3.065], [7.739, 5.129, 7.606], [0.755, 8.116, 7.438], [8.379, 7.25, 0.718], [8.765, 6.691, 3.71], [10.44, 2.291, 1.553], [4.154, 2.554, 4.729], [4.228, 8.112, 7.292], [7.302, 3.71, 4.306], [8.609, 0.94, 1.99], [10.448, 10.016, 1.535], [5.181, 9.1, 4.085], [3.265, 9.291, 11.311], [11.025, 4.926, 6.269], [5.267, 2.823, 9.489], [2.484, 10.809, 2.289], [2.479, 9.39, 6.465], [9.316, 8.039, 7.066], [9.996, 4.861, 8.309], [2.068, 6.939, 2.614], [11.175, 4.928, 11.795], [9.999, 9.777, 5.78], [11.69, 0.746, 6.051], [8.781, 8.665, 2.505], [2.041, 5.148, 5.836], [6.343, 6.032, 9.236], [7.71, 6.779, 5.852], [3.264, 10.348, 4.44], [11.5, 8.733, 12.195], [11.401, 11.423, 3.097], [0.118, 2.033, 7.752], [9.603, 3.273, 12.105], [10.618, 6.768, 0.625], [10.721, 1.899, 10.687], [1.838, 3.532, 7.48], [0.551, 0.032, 8.819], [4.279, 12.279, 7.446], [4.144, 5.869, 6.518], [9.647, 1.635, 5.574], [11.166, 6.17, 9.82], [0.755, 4.192, 0.424], [6.947, 10.761, 6.735], [2.183, 4.887, 9.325], [8.504, 11.602, 8.359], [10.441, 8.414, 10.118], [8.554, 9.163, 8.956], [4.547, 9.154, 9.331], [4.725, 8.078, 0.263], [4.167, 5.878, 12.072], [6.239, 2.074, 5.556], [5.463, 5.763, 2.736], [6.576, 11.612, 1.564], [10.847, 11.353, 7.472], [4.263, 7.692, 2.507], [6.17, 8.605, 6.158], [6.861, 2.509, 2.308]]}}, "run_times": ["melt and quenches on learned NEPs in LAMMPS, and an anneal on PET-MAD-S 1.6, 6 runs (125 to 126 atoms): 4,987 to 6,738 s each on 4 vCPUs (AMD EPYC).", "r²SCAN+rVV10 relaxation in VASP, 6 runs (125 to 126 atoms): 428 to 1,297 s each on 16 vCPUs (AMD EPYC, Intel Xeon).", "r²SCAN response to a field in VASP, with no result, 2 runs: 32 to 53 s each on 16 vCPUs (AMD EPYC, Intel Xeon).", "r²SCAN+rVV10 elastic constants in VASP, 6 runs (125 to 126 atoms): 590 to 1,121 s each on 16 vCPUs (AMD EPYC, Intel Xeon).", "HSE06 levels in VASP, 4 runs (125 to 126 atoms): 70 to 410 s each on 16 vCPUs (AMD EPYC).", "r²SCAN optical spectrum in VASP, 4 runs (125 to 126 atoms): 187 to 355 s each on 16 vCPUs (AMD EPYC).", "r²SCAN response to a field in VASP, 2 runs (126 atoms): 717 to 986 s each on 16 vCPUs (AMD EPYC, Intel Xeon).", "r²SCAN+rVV10 force constants in VASP, 2 runs (126 atoms): 601 to 706 s each on 16 vCPUs (AMD EPYC)."]}